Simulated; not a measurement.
{"formula": "C9H6F3NOS", "space_group": "P2_1", "property": "spin–orbit splittings at the band edges", "method": {"name": "r²SCAN with spin–orbit coupling", "program": "dft", "known_error": "In our tests on 11 semiconductors with no atom heavier than tellurium, r²SCAN's split-off energies were typically 5% under the measured ones (in Carrier and Wei, arXiv:cond-mat/0403409), while its gaps are usually too narrow, and its spin splittings have had only one test against measurement (Sakano et al., arXiv:1205.3005)."}, "notes": ["The bands, and so the gap, were made self-consistent with spin–orbit coupling, with no atom moved.", "Coordinates of k are in the reciprocal axes of the conventional cell.", "The remaining notes are on the crystal's structure and ground state.", "In a crystal of molecules, the gap in r²SCAN+rVV10 was typically 35 to 45% narrower than by G₀W₀ in our tests."], "values": {"r²SCAN_gap_without_the_coupling_eV": 3.62, "r²SCAN_gap_with_the_coupling_eV": 3.62, "valence_top_at": "near k = (0.5, 0.5, −0.33)", "conduction_bottom_at": "near k = (0.42, 0.46, −0.25)", "valence_spin_splitting_meV": 0, "conduction_spin_splitting_meV": 1}, "structure": {"cell": {"a": 8.86, "b": 5.373, "c": 9.929, "beta": 105.48}, "sites": [["C", "2a", 0.0326, 0, 0.3121], ["C", "2a", 0.1393, 0.5694, 0.9209], ["C", "2a", 0.1554, 0.0168, 0.4505], ["C", "2a", 0.1704, 0.3555, 0.85], ["C", "2a", 0.2312, 0.6321, 0.0534], ["C", "2a", 0.3006, 0.8671, 0.445], ["C", "2a", 0.2943, 0.1987, 0.9149], ["C", "2a", 0.3535, 0.4744, 0.1157], ["C", "2a", 0.3843, 0.2594, 0.0477], ["H", "2a", 0.0818, 0.0674, 0.6153], ["H", "2a", 0.194, 0.2107, 0.4684], ["H", "2a", 0.2076, 0.7981, 0.1061], ["H", "2a", 0.3176, 0.0336, 0.8611], ["H", "2a", 0.4258, 0.5182, 0.2192], ["H", "2a", 0.4802, 0.1384, 0.0994], ["O", "2a", 0.1014, 0.9225, 0.5595], ["N", "2a", 0.0708, 0.3232, 0.7183], ["S", "2a", 0.0209, 0.2229, 0.1835], ["F", "2a", 0.2684, 0.6235, 0.4223], ["F", "2a", 0.3612, 0.9484, 0.3421], ["F", "2a", 0.4131, 0.8864, 0.5653]], "relaxed_in": "r²SCAN+rVV10", "starting_structure": "a measured one from the Crystallography Open Database"}, "ground_state": {"method": "r²SCAN+rVV10", "program": "dft", "energy_above_hull_meV_per_atom": 281, "magnetic_order": "none"}, "notes_on_the_results": {"notes": ["Without the coupling, neither edge is a threefold level that lies clear of the other bands, so no split-off energy is given.", "Spins at the valence edge: the band's two branches lie within 1 meV of each other. At the zone-boundary point k = (0.5, 0.5, −0.5) the level is fourfold, or nearly, so no one linear coefficient describes it.", "Spins at the conduction edge: the band's two branches lie 1.1 meV apart. The edge lies 0.166 Å⁻¹ from the zone-boundary point k = (0.5, 0.5, −0.5), where time reversal makes them meet, and 8.0 meV lower than the band there. That is more than the splitting, so the edge has been moved by something else, and no linear coefficient describes it.", "The remaining notes are on the crystal's structure and ground state.", "Its volume ends 8% smaller than in the measured structure from which it began. The calculation leaves out thermal and zero-point expansion."]}, "run_times": {"this_property": ["r²SCAN single point (42 atoms, 24 k-points): 21 s on 4 vCPUs (AMD EPYC).", "r²SCAN single point (42 atoms, 96 k-points): 16 s on 16 vCPUs (AMD EPYC).", "r²SCAN single point with band energies, 5 runs (42 atoms, 24 k-points): from 11 s (bands at 15 k-points) to 20 s (bands at 73 k-points) on 16 vCPUs (AMD EPYC), summing to 80 s.", "r²SCAN+SOC single point with band energies (42 atoms, 24 k-points, with a search for the band edges over many further k-points): 1.9 min on 16 vCPUs (AMD EPYC).", "Together these used 57 vCPU-minutes."]}}